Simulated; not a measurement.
{"formula": "N", "space_group": "R-3c", "property": "band gap under pressure", "method": {"name": "r²SCAN+rVV10, from cells of slightly less and more volume with the shape and atoms relaxed, at 0 K", "program": "dft", "known_error": "In our tests of r²SCAN on nine mostly stiff crystals without moments, the gap's dE/d ln V was on average 1.0 eV from the measured one and its dE/dP 7 meV per GPa, though a soft crystal's error per GPa can be many times that."}, "notes": ["Its molecules, chains or layers are only weakly bound to one another, so the modulus, and any slope per GPa, is rough.", "The remaining notes are on the crystal's structure and ground state.", "In a crystal of molecules, the gap in r²SCAN+rVV10 was typically 35 to 45% narrower than by G₀W₀ in our tests."], "structure": {"cell": {"a": 9.321, "c": 12.86}, "sites": [["N", "12c", 0, 0, 0.0425], ["N", "36f", 0.0557, 0.2665, 0.2258]], "relaxed_in": "r²SCAN+rVV10", "starting_structure": "a calculated one from the Materials Project"}, "values": {"gap_slope_with_pressure_meV_per_GPa": -663, "gap_slope_with_log_volume_eV": 2.13, "least_direct_gap_slope_with_log_volume_eV": 2.26, "hydrostatic_bulk_modulus_GPa": 3.2}, "measured": ["Measured: bulk modulus 2.98 GPa (hexagonal ε, high-pressure phase, extrapolated to zero pressure, diamond anvil XRD)."], "ground_state": {"method": "r²SCAN+rVV10", "program": "dft", "energy_above_hull_meV_per_atom": 0, "band_gap_eV": 7.93, "magnetic_order": "none"}, "notes_on_the_results": {"notes": ["With 2% less and more volume (steps of 0.02 in ln V), and the shape and atoms relaxed, the pressure changes by +0.07 and −0.06 GPa, which is a bulk modulus of 3.2 GPa. Each 1% of volume changes a by 0.37% and c by 0.27%.", "The r²SCAN+rVV10 gap changes by −43 meV when squeezed and by +42 meV when stretched, so dE/d ln V is 2.13 eV and dE/dP is −662.8 meV per GPa.", "The least direct gap changes by −45 meV when squeezed and by +45 meV when stretched, so its dE/d ln V is 2.26 eV and its dE/dP is −704.1 meV per GPa."]}, "run_times": {"this_property": ["r²SCAN+rVV10 relaxation in a fixed cell, 5 runs (16 atoms, 112 k-points): from 5 s (3 steps) to 12 s (5 steps) on 16 vCPUs (Intel Xeon), summing to 43 s.", "r²SCAN+rVV10 single point with band energies (16 atoms, 32 k-points, bands at 25 k-points): 9 s on 4 vCPUs (Intel Xeon).", "r²SCAN+rVV10 single point with band energies, 2 runs (16 atoms, 32 k-points, bands at 25 k-points): 4 to 7 s each on 16 vCPUs (Intel Xeon).", "Together these used 15 vCPU-minutes."]}}